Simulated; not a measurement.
{"property": "adsorption energy", "adsorbate": "AlMe2Cl", "adsorbate_name": "chlorodimethylaluminium", "adsorbate_formula": "C2H6AlCl", "surface": "Ru(0001), with a full layer of H in fcc hollows", "series": ["Adsorption of the methylaluminium chlorides on Ru(0001), with a full layer of H in fcc hollows, changing the number of Cl", "Adsorption of compounds of Al on Ru(0001), with a full layer of H in fcc hollows, changing the ligands", "Adsorption of AlMe2Cl on Ru(0001), changing how the surface is ended"], "definition": "The energy of the slab with one adsorbate, less those of the relaxed clean slab and the free adsorbate, so that a negative one means binding. It has no zero-point, thermal or spin–orbit term.", "method": "Plane-wave PAW DFT in our DFT code, with a dipole correction and Gaussian smearing of 0.2 eV, extrapolated to none. r²SCAN+rVV10 relaxed the slabs at a cutoff of 570 eV with a shifted 2×2 mesh, and their energies are single points with a shifted 3×3 mesh. rev-vdW-DF2 and vdW-DF2 each relaxed the lowest structure and its references again, with no search of its own (so a looser form may be lower in it) and with the slab scaled to its own lattice, at 510 eV (570 for vdW-DF2). VASP 6.6.1 repeated the main single points at 600 eV, from two starts of the spins and with a free moment. Its slabs had real-space projectors, and each of their starts began with a rough run in RPBE. The free adsorbate is in a box, at Γ with 0.01 eV of smearing, relaxed from a conformer that the learned potential OrbMol chose. Our DFT code's cutoffs are the middle of a smooth edge, and its single points have its search for lower electronic states. The slab's runs have no spin.", "slab": "The slab was cut from the bulk crystal, with 4 atomic layers. The lowest 2 are held at the bulk's places. Its cell has 64 Ru and 16 H, and one adsorbate on one side, which is 0.99 per nm².", "search": "The learned potential PET-MAD with D3 and another learned potential proposed poses from 240 starts and 48 further moves. DFT took a few steps in 10 trials, and went on to relax 5. The search was for the whole molecule, and didn't look for its reactions, whose products may lie much lower. Starts were put in contact, so a barrier may lie between the gas and a structure here.", "known_errors": "This sort of face wasn't checked against measurements. On others r²SCAN+rVV10 mostly bound small adsorbates too strongly, with mean errors of 23% for atoms, radicals and CO on bare metals, 31% for other molecules there and 41% on bare conducting compounds. Against the RPA on its own structures, on Cu, Ru, Mo and TiN, r²SCAN+rVV10 bound molecules more strongly by 0.42 eV on average (44%, in 38 cases), and atoms and radicals by 0.45 eV (12%, in 17). rev-vdW-DF2 did so by 21% and 13%. In 70 random cases, two searches that were at least as thorough as this one differed by over 0.05 eV in five (by up to 1.2 eV, or about 50%), and in a sixth only one of them found a minimum with the molecule whole. So a lower structure is missed in a few per cent or more. In 25 cases, 1.3 to 2 times the area moved the energy by 0.02 eV on average (1%), and 0.19 at most. On ten metallic faces two more held layers moved CO's and O's energies by 0.06 eV on average (2%), and by 0.13 at most.", "notes": ["The energies count from a single molecule, but its vapour can be largely dimers or larger clusters, from which it would bind less strongly."], "adsorption_energy_eV": {"r²SCAN+rVV10": -0.6, "rev-vdW-DF2": -0.5, "vdW-DF2": -0.46, "r²SCAN+rVV10 in VASP": -0.61}, "agreement": "The 3 functionals agree on the sign. They span 0.14 eV, or 23% of r²SCAN+rVV10's value.", "the_same_from_half_of_[AlMe2Cl]2_eV": {"r²SCAN+rVV10": 0.11, "rev-vdW-DF2": 0.14, "vdW-DF2": 0.06, "r²SCAN+rVV10 in VASP": 0.11}, "log10_of_the_desorption_rate_per_s": {"about": "Only an estimate, which takes the binding energy for the barrier. Its prefactor of 1e16 per second is assumed, and could be off by two or three powers of ten. Each 0.1 eV of error in the energy is about another, and r²SCAN+rVV10 mostly binds too strongly, so the true rate is probably higher, and may lie outside the range. A reaction may come first.", "150 °C": {"r²SCAN+rVV10": 9, "range_over_the_functionals": [9, 11]}, "300 °C": {"r²SCAN+rVV10": 11, "range_over_the_functionals": [11, 12]}}, "in_r²SCAN+rVV10": {"geometry": {"about": "A bond here is a distance within 0.4 Å of the sum of two covalent radii, or 0.3 Å with H.", "binding": "No atom of it is within bonding distance of the surface, and it has no ordinary hydrogen bond.", "pair_that_comes_nearest_to_a_bond_ang": {"adsorbate Al to surface Ru": 3.58}, "height_of_its_lowest_Al_over_the_outermost_Ru_ang": 3.47, "its_most_changed_bonds_free_and_adsorbed_ang": {"Al–Cl": [[2.112, 2.138]]}, "largest_move_in_the_slab_but_for_H_ang": {"Ru": 0.02}, "shortest_distance_to_its_periodic_images_ang": 6.09}, "parts_of_the_energy_eV": {"straining_the_slab": 0.02, "straining_the_adsorbate": 0.08, "between_its_periodic_images_without_the_slab": -0.01, "joining_the_two_in_those_shapes": -0.69}, "rVV10's_term_within_the_whole_eV": -0.42, "bader_charges_e": {"net_on_the_adsorbate's_atoms": -0.01}, "dipole_of_the_free_adsorbate_debye": 2.09, "work_function_clean_and_covered_eV": [5.08, 5.29], "d_band_centre_of_the_clean_site_from_the_fermi_level_eV": {"Ru": -1.82}, "other_relaxed_structures": [{"binding": "Its Al is bonded to 2 Ru of the surface; 1 of its C is bonded to 1 Ru of the surface.", "closest_bonds": ["adsorbate Al (which had bonds to 2 C and 1 Cl) to surface Ru (which had 3 H among its neighbours), 2.66 Å", "adsorbate C (which had bonds to 1 Al and 3 H) to surface Ru (which had 3 H among its neighbours), 2.28 Å"], "energy_from_the_same_zero_eV": -0.09}], "structure": {"about": "In Å, from the slab's nearest atom, with z along the outward normal.", "cell_ang": [[10.788, 0.0, 0.0], [-5.394, 9.343, 0.0], [0.0, 0.0, 28.0]], "adsorbate": ["Al -0.82 -2.02 2.45", "C 0.41 -0.55 2.74", "H 0.56 -0.45 3.82", "H 0.03 0.41 2.38", "H 1.40 -0.71 2.29", "C -0.39 -3.89 2.75", "H 0.61 -4.15 2.39", "H -1.10 -4.58 2.31", "H -0.40 -4.07 3.83", "Cl -2.90 -1.52 2.60"], "nearest_atoms_of_the_slab": ["H 0.00 0.00 0.00", "H -1.28 -2.33 0.05", "H 0.01 -4.68 0.00", "H 2.71 0.01 0.02", "H 1.35 -2.32 0.02", "H -2.69 -4.66 0.02", "H -4.07 -2.34 0.01", "H -2.69 0.05 0.01", "H 2.70 -4.66 0.02", "H 1.35 2.35 0.03", "H -1.34 -7.00 0.02", "H -1.34 2.34 0.02", "Ru -1.35 -3.88 -1.02", "Ru 1.36 -3.88 -1.02", "Ru 0.00 -1.55 -1.00", "Ru -2.70 -1.55 -1.01", "Ru 1.35 0.79 -1.02", "Ru 2.71 -1.55 -1.02", "Ru -1.35 0.79 -1.02", "H 1.35 -6.99 0.02", "H 4.05 -2.33 0.03", "Ru 0.00 -6.22 -1.02", "H -5.38 0.01 0.02"]}}, "as_the_other_functionals_relaxed_it": {"rev-vdW-DF2": {"lattice_longer_by_percent": 0.5, "distance_from_its_Al_to_Ru_ang": 3.69}, "vdW-DF2": {"lattice_longer_by_percent": 3.6, "distance_from_its_Al_to_H_ang": 2.92}}, "orbital_levels_from_the_vacuum_eV": {"about": "An empty level within 1.2 eV of the vacuum is left out.", "r²SCAN+rVV10": {"free_adsorbate": {"highest_filled": -6.88}}}, "runs_below": "They are those on the slab with its adsorbate, and any that ran out of memory. The references' had like inputs, and are left out with their warnings. The first steps were stopped after six on purpose, which our DFT code can call a failure.", "run_times": ["relaxations with a learned potential, and not DFT (90 atoms): 16 s on one shared H100.", "search for poses with the learned potential PET-MAD-S 1.6.0 and D3 (90 atoms): 719 s on 16 vCPUs (Intel Xeon).", "r²SCAN+rVV10 first steps from several poses in our DFT code, 3 runs (90 atoms): 604 to 1,360 s each on 8 vCPUs (AMD EPYC).", "r²SCAN+rVV10 relaxation in our DFT code, 5 runs (90 atoms): 71 to 781 s each on 8 vCPUs (AMD EPYC).", "r²SCAN+rVV10 single point in our DFT code, 3 runs (90 atoms): 329 to 514 s each on 8 vCPUs (AMD EPYC).", "rev-vdW-DF2 relaxation in our DFT code (90 atoms): 423 s on 8 vCPUs (AMD EPYC).", "rev-vdW-DF2 single point in our DFT code (90 atoms): 107 s on 8 vCPUs (AMD EPYC).", "vdW-DF2 relaxation in our DFT code (90 atoms): 607 s on 8 vCPUs (AMD EPYC).", "vdW-DF2 single point in our DFT code (90 atoms): 134 s on 8 vCPUs (Intel Xeon).", "run in our DFT code that needed more memory: 62 s on 8 vCPUs (AMD EPYC)."]}